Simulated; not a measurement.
{"formula": "BiI3", "space_group": "P-31m", "property": "lattice thermal conductivity", "of": {"temperature_K": 600}, "method": {"name": "the phonons' Boltzmann equation with three-phonon, four-phonon and isotope scattering, and wave-like tunnelling between branches, on forces from r²SCAN+rVV10", "program": "The DFT code, phono3py 4.13 and FourPhonon 1.3, with our own scripts for the force constants", "known_error": "In our tests near 300 K, some in PBEsol, crystals that were too anharmonic for this method or had imaginary modes came out at 0.3 to 4 times the measured value."}, "notes": ["Wavevectors q are in the reciprocal axes of the conventional cell.", "The vibrations are calculated without spin–orbit coupling, which can shift them with such heavy atoms.", "The remaining notes are on the crystal's structure and ground state.", "Without spin–orbit coupling, the gap in r²SCAN+rVV10 of a compound of Pb, Bi or Po can be far wider than the real one, as it is in PbTe and Bi₂Te₃.", "With spin–orbit coupling a gap in r²SCAN+rVV10 is usually too narrow, so it needn't be nearer the real one than the gap without."], "caution": "Some of these results are doubtful; see the notes after them.", "structure": {"cell": {"a": 7.532, "c": 7.001}, "sites": [["Bi", "2c", "1/3", "2/3", 0], ["I", "6k", 0.3336, 0, 0.2572]], "relaxed_in": "r²SCAN+rVV10", "starting_structure": "a calculated one from the Materials Project"}, "values": {"conductivity_W_per_m_K": null}, "ground_state": {"method": "r²SCAN+rVV10", "program": "dft", "energy_above_hull_meV_per_atom": 0, "magnetic_order": "none"}, "notes_on_the_results": {"notes": ["The conductivity isn't settled, since in displacements as large as thermal motion's at 600 K the cubic forces are 32.8% of the harmonic ones, and we trust force constants of the lattice at rest only up to 30%. The fitted force constants give no imaginary phonon.", "Its phonons' widths are on average 9.8% of their frequencies, where we trust this perturbation theory only up to 8%. Much of the heat would pass by tunnelling between modes, which this method overestimates in a crystal of weakly bound layers, chains or molecules. The solution itself came to 0.30 W/(m K), as a mean over directions. That and the figures below may be far off, and count as no values. In our tests, crystals that were too anharmonic mostly came out at 0.4 to 0.9 times their measured conductivities, but CuI at 4 times. The force constants were fitted to the forces in 108 randomly displaced supercells, with Born charges found by perturbation theory with r²SCAN.", "By direction, the solution came to 0.34 W/(m K) in the plane of a and b, and 0.23 along c. The lowest isn't settled, since much of it is tunnelling between modes, which this method overestimates across weakly bound layers or chains.", "The heat capacity is 0.96 MJ/(m³ K). In displacements as large as classical thermal motion's, the cubic forces are 33% of the harmonic ones. The strongest bonds set that figure, which says little of a loosely held atom. Over all the modes, most of which carry little heat, the phonons' widths are on average 9.8% of their frequencies. Four-phonon collisions make 23% of the scattering of those that carry the heat.", "Half of the heat is carried by phonons below 19 cm⁻¹, and nine tenths below 51, in a spectrum that reaches 153 and whose widest gap runs from 72 to 81. Half is carried by free paths of over 4.7 nm, in modes that hold 2.1% of the heat capacity. Half is carried by phonons that are faster than 0.97 km/s, and half by those that live longer than 4.3 ps. These medians follow whichever modes still carry the heat, so more scattering can raise them.", "By frequency, in steps of 20 cm⁻¹ from zero, the shares of the heat are 53, 28, 11, 0, 2 and 2%, with 5% above 120. By branch, counted from the lowest at each wavevector, the first 6 carry 22, 24, 26, 5, 2 and 3%, and the other 18 together 19%.", "These are the 8 modes with the largest shares of the heat on this mesh of 1,331 wavevectors, each with its number of equivalent wavevectors, its frequency, speed and lifetime, and their joint share: branch 3 at q = (1/11, 0, 0), ×6, 10 cm⁻¹, 2.0 km/s, 20 ps, 4.1%; branch 1 at q = (1/11, 0, 1/11), ×12, 7 cm⁻¹, 1.2 km/s, 24 ps, 3.3%; branch 3 at q = (1/11, 0, 1/11), ×12, 11 cm⁻¹, 1.8 km/s, 11 ps, 3.0%; branch 2 at q = (1/11, 0, 1/11), ×12, 7 cm⁻¹, 1.2 km/s, 25 ps, 2.9%; branch 2 at q = (1/11, 0, 0), ×6, 6 cm⁻¹, 1.3 km/s, 34 ps, 2.7%; branch 3 at q = (0, 0, 1/11), ×2, 8 cm⁻¹, 1.8 km/s, 31 ps, 1.6%; branch 3 at q = (2/11, 0, 1/11), ×12, 19 cm⁻¹, 1.8 km/s, 5.8 ps, 1.2%; branch 1 at q = (1/11, 0, 2/11), ×12, 8 cm⁻¹, 1.1 km/s, 13 ps, 1.1%. The modes nearest Γ also stand for the longer waves that the mesh misses, so their shares, and those of the lowest frequencies, depend on the mesh. The four-phonon rates are sampled at random, so the lifetime and share of a mode that is scattered mostly that way can be far off.", "It would be 24% higher without four-phonon scattering, the same with one isotope of each element, and 2% lower by relaxation times, which treat every collision as resisting the flow. Tunnelling between modes gives 33% of it, or 0.10 W/(m K), which is left out of the shares of the heat above. Our own correction for the longest sound waves, which phono3py's mesh samples poorly, gives 6% of the conductivity. In grains of 100 nm, whose walls scatter every phonon, it is 0.28 W/(m K), or 93% as much. That includes 0.10 W/(m K) of tunnelling, which was calculated again with the walls' scattering added to the modes' widths. Of the heat in those grains, tunnelling aside, half is carried below 20 cm⁻¹ and nine tenths below 54, and the lowest three branches carry 68%. Tunnelling isn't calculated again for the mean values without four-phonon scattering and with one isotope of each element, but is held at 0.10 W/(m K).", "By the fitted force constants, the lowest optical mode at Γ is 34 cm⁻¹, with 71% of its kinetic energy on Bi and 29% on I; and the lowest mode of the waves that double the cell, at A, is 14 cm⁻¹, moving the atoms mostly perpendicular to c, with 60% of its kinetic energy on I and 40% on Bi. Under 40 cm⁻¹ the fit can be off by tens of cm⁻¹, and can hide a weak instability. A mode can be low because its atoms are heavy, so these shares needn't show which atom is held most loosely.", "At 600 K its phonons are strongly damped. Heat then also shifts their frequencies, which is left out, and can change the value by a third or more.", "A separate calculation of its harmonic spectrum, by frozen waves, found no imaginary mode at its own wavevectors."]}, "run_times": {"this_property": ["Drawing of randomly displaced supercells: 1 s on 4 vCPUs (AMD EPYC).", "r²SCAN+rVV10 single point, 46 runs: from 15 s (24 atoms, 2 k-points) to 33 s (40 atoms, 2 k-points) on 4 vCPUs (AMD EPYC), summing to 17 min.", "r²SCAN+rVV10 single point, 66 runs: from 7 s (32 atoms, 4 k-points) to 20 s (40 atoms, 2×2×2 k-mesh) on 16 vCPUs (AMD EPYC), summing to 12 min.", "r²SCAN DFPT permittivity and Born charges with their ground state (8 atoms, 4×4×4 k-mesh, further k-points of its own for the field's response): 29 s on 16 vCPUs (AMD EPYC).", "phono3py and FourPhonon, phonon Boltzmann transport with three-phonon scattering and randomly sampled four-phonon processes, after a fit of force constants to given forces (8 atoms, 1,331 three-phonon q-points): 4.1 min on 16 vCPUs (AMD EPYC).", "Together these used 5.6 vCPU-hours."]}}